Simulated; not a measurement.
{"material": "amorphous SiO₂/largely crystalline HfO₂ with an oxide layer of 75% Ti and 25% W", "family": "dipole layers between amorphous silica and largely crystalline hafnia", "design": {"dopant": "W", "codopant": "Ti", "share": 75}, "added_cations_1e14_per_cm2": {"Ti": 5.44, "W": 1.81}, "method": "Learned potentials made this structure. NEP89 quenched the two films, and PET-MAD relaxed them, and then, with every mass set to 25 u, melted the middle of the stack at 5000 K, held it at 3200 K for 4.5 ps, cooled it to 1400 K in 9 ps and then to 100 K, and relaxed it. r²SCAN at 500 eV (PAW, Γ point, dipole correction) then relaxed it for up to 12 steps, towards 0.12 eV/Å. Atoms tagged 0 stayed where the potentials put them, and those tagged 2 moved as one body. The undoped stacks' and crystalline oxides' values were calculated beforehand in the DFT code, with the same PAW files. A threshold shift is the vacuum step of a blank, which is the same stack with a layer of HfO₂, less this stack's.", "check_against_measurements": "This method missed its check: for six elements, differences between mean shifts were 0.32 V off, where 0.25 was allowed and predicting no change gives 0.44. That supports a large change's direction, and not its size. The other quantities are unchecked. Measured with Ti alone, in other stacks: about +0.25 V for 1 nm of its oxide (Maeng et al., Applied Physics Letters 96, 082905, 2010). No measured shift was compared for W.", "limits": "There is no silicon channel, gate metal or fixed charge, and the layer was put at the interface by hand. The potentials have no explicit long-range electrostatics. PET-MAD's energies favour large dipoles more than r²SCAN's do, so it probably exaggerates differences between layers. The slab's free faces can set its gap. The melt's height is fixed by an assumed volume for each oxide, which the added thickness mostly repeats.", "note": "This is one small glass. Its step scatters from glass to glass by 0.6 to 1.2 V, depending on the layer, so only the mean of many is a prediction. A state's shares are as the DFT code divides it among the atoms, and another division would give other shares.", "zero_of_the_shifts": "The blank only adds HfO₂ to HfO₂, which should shift nothing, yet its vacuum step lies 0.26 ± 0.05 V from that of the stack with no layer, for an unknown cause. So the zero of these shifts is unsure by about that much, and those from the blank were mostly more negative than the measured ones. This layer's mean shift is negative from the blank and positive from the stack with no layer, so the calculation doesn't show which way it moves a threshold.", "threshold_shift_of_all_cells_V": {"mean": -0.244, "standard_error": 0.078, "cells": 125, "mean_from_the_stack_with_no_layer": 0.011}, "r2SCAN": {"vacuum_step_hafnia_less_silica_eV": -0.816, "slab_gap_eV": 2.429, "highest_filled_state_shares": {"Si": 0.0, "O": 0.92, "Hf": 0.08, "Ti": 0.0, "W": 0.0}, "lowest_empty_state_shares": {"Si": 0.0, "O": 0.21, "Hf": 0.02, "Ti": 0.69, "W": 0.08}, "threshold_shift_V": 0.195, "largest_force_left_eV_per_angstrom": 0.142, "dopants": {"Ti": {"effective_coordination_number": 4.22, "oxygen_bond_angstrom": 1.87, "share_of_its_oxygens_on_Si": 0.19, "share_of_its_oxygens_on_Hf": 0.62}, "W": {"effective_coordination_number": 4.33, "oxygen_bond_angstrom": 1.804, "share_of_its_oxygens_on_Si": 0.11, "share_of_its_oxygens_on_Hf": 0.56}}, "Si_O_Si_bridges": 43, "oxygens_on_one_Si": 10, "O_O_bonds": 0}, "structure_from_the_learned_potentials": {"cell_angstrom": [10.5, 10.5, 30.0], "elements": "Si O O Si Si O O O O Si O O O Si O Si O Si O O O O Si O Si Si Si Si O O Si O O O Si Si Si Si O O O O Si O O O Si O O O O O O O O Si O O O O O O O O O Si O Si O Si O Si O O O Hf O O Hf O Hf Hf Hf O O Hf Hf O Hf O O O Hf O Hf O O O O O Hf Hf O O Hf O Hf O O O O O O Hf Hf O O Hf O O O O O Hf O Hf O O O Hf O Hf O O O Hf Hf O O Hf O O O O Ti O O O O O O O O O O O Ti W Ti Ti O O O O O Ti Ti O W O", "tags": "01111010111010101101110001110011001101001000010100111111110111100010000121221121212121122221121111212221221111211112212212112222221221121211212111111111111111111111111111", "positions_angstrom": [[6.169, 8.598, 8.756], [7.108, 0.622, 11.873], [10.138, 3.186, 9.907], [8.683, 0.751, 11.758], [7.09, 5.551, 17.594], [3.147, 6.063, 6.997], [3.486, 5.346, 11.33], [7.966, 6.501, 6.254], [5.305, 8.354, 10.106], [8.81, 8.509, 12.259], [4.985, 2.428, 17.499], [3.481, 0.656, 8.417], [1.124, 7.04, 17.37], [1.668, 5.991, 7.687], [7.199, 8.5, 12.147], [1.436, 3.488, 6.388], [3.114, 8.979, 13.776], [3.613, 0.019, 13.994], [7.749, 8.847, 8.948], [3.008, 3.666, 13.44], [5.037, 1.21, 10.467], [2.267, 7.547, 11.621], [9.06, 3.06, 6.734], [9.16, 4.525, 7.378], [2.323, 1.757, 8.605], [1.108, 3.477, 10.556], [6.144, 3.727, 13.836], [2.175, 6.185, 10.708], [2.502, 4.258, 5.375], [5.231, 5.897, 5.597], [8.402, 7.523, 9.705], [9.196, 2.061, 12.486], [0.892, 1.212, 9.126], [1.892, 6.64, 9.167], [6.1, 7.663, 11.333], [1.875, 2.51, 13.374], [6.396, 6.218, 6.741], [3.344, 7.695, 12.853], [6.425, 4.864, 7.678], [9.197, 1.808, 7.767], [8.21, 4.759, 16.778], [5.918, 7.503, 7.597], [6.14, 3.351, 7.101], [2.119, 2.193, 7.052], [5.834, 2.175, 8.171], [2.45, 3.008, 9.682], [3.899, 4.96, 6.024], [4.885, 7.472, 12.386], [10.445, 3.09, 5.793], [4.702, 3.563, 6.352], [3.102, 6.308, 13.767], [4.825, 0.109, 12.933], [1.036, 5.059, 10.921], [1.193, 2.647, 11.934], [5.254, 4.979, 13.341], [5.619, 1.156, 11.991], [5.628, 2.523, 12.861], [8.983, 0.772, 10.172], [7.493, 2.953, 6.219], [3.282, 7.706, 16.557], [7.135, 6.69, 10.426], [9.429, 7.933, 10.867], [2.46, 1.028, 13.505], [9.209, 6.753, 8.585], [0.376, 6.528, 6.767], [5.028, 0.92, 8.835], [9.412, 9.981, 12.436], [9.854, 1.72, 9.25], [5.696, 10.062, 8.335], [9.309, 6.097, 7.137], [1.32, 4.409, 7.748], [3.719, 5.0, 12.92], [7.365, 10.115, 22.807], [7.612, 6.928, 18.296], [2.112, 2.379, 24.573], [5.616, 3.751, 23.098], [5.9, 6.755, 20.156], [3.216, 4.838, 16.133], [3.867, 6.334, 24.2], [2.205, 9.658, 20.964], [2.115, 3.749, 23.1], [5.653, 8.284, 18.677], [9.115, 9.001, 23.1], [3.828, 4.424, 18.86], [5.618, 5.189, 24.624], [7.277, 0.149, 20.57], [0.28, 5.379, 20.671], [7.364, 7.589, 22.616], [0.367, 6.336, 24.2], [0.362, 7.588, 22.616], [9.115, 7.63, 24.573], [5.585, 9.246, 20.973], [9.728, 7.682, 17.793], [5.617, 10.439, 24.623], [0.382, 3.22, 16.53], [3.528, 1.752, 19.513], [5.614, 5.934, 16.995], [9.382, 3.796, 20.877], [2.112, 7.629, 24.575], [9.121, 6.08, 21.657], [2.114, 9.0, 23.102], [7.367, 6.336, 24.199], [3.86, 7.588, 22.617], [7.384, 1.883, 19.176], [0.365, 1.086, 24.198], [0.365, 10.114, 22.81], [9.478, 2.389, 19.59], [2.098, 6.219, 20.689], [9.396, 2.277, 17.584], [10.128, 5.008, 13.435], [0.361, 2.338, 22.614], [0.554, 5.143, 15.839], [7.336, 9.297, 19.139], [7.477, 2.784, 16.91], [7.994, 7.135, 20.586], [9.115, 10.439, 24.624], [3.859, 2.338, 22.614], [5.434, 2.802, 19.576], [0.367, 4.865, 22.81], [2.116, 10.438, 24.624], [1.945, 3.713, 20.922], [5.613, 2.381, 24.569], [2.131, 2.294, 17.211], [4.031, 5.831, 20.512], [2.118, 5.188, 24.625], [3.866, 1.087, 24.198], [9.112, 2.381, 24.569], [3.866, 4.864, 22.81], [5.613, 7.63, 24.572], [9.116, 3.752, 23.098], [9.059, 9.445, 16.978], [7.366, 1.087, 24.196], [3.865, 10.114, 22.81], [9.165, 0.818, 20.784], [0.829, 1.427, 19.667], [5.615, 9.002, 23.099], [4.025, 0.018, 20.554], [7.361, 2.34, 22.613], [5.608, 1.26, 20.899], [0.306, 10.078, 20.485], [9.116, 5.189, 24.624], [9.035, 8.892, 20.998], [7.366, 4.866, 22.808], [4.677, 10.143, 18.638], [2.032, 2.933, 19.335], [2.37, 10.079, 17.609], [6.567, 4.179, 18.402], [9.075, 6.982, 15.953], [5.324, 4.172, 20.974], [0.781, 2.739, 14.538], [9.29, 7.491, 13.396], [6.998, 0.916, 16.275], [0.492, 8.905, 18.904], [1.087, 7.399, 14.671], [5.999, 3.538, 15.462], [3.693, 7.648, 19.181], [2.288, 6.42, 15.888], [7.476, 9.702, 16.136], [2.333, 8.328, 18.103], [4.632, 4.318, 17.058], [3.938, 0.421, 15.546], [9.729, 6.547, 19.396], [6.12, 8.653, 16.694], [8.959, 2.815, 15.372], [7.652, 4.111, 13.458], [9.277, 3.351, 13.7], [3.532, 0.927, 17.271], [7.703, 9.415, 14.477], [10.124, 6.406, 14.612], [0.552, 3.935, 18.68]]}, "structure_after_r2SCAN": {"cell_angstrom": [10.5, 10.5, 30.0], "elements": "Si O O Si Si O O O O Si O O O Si O Si O Si O O O O Si O Si Si Si Si O O Si O O O Si Si Si Si O O O O Si O O O Si O O O O O O O O Si O O O O O O O O O Si O Si O Si O Si O O O Hf O O Hf O Hf Hf Hf O O Hf Hf O Hf O O O Hf O Hf O O O O O Hf Hf O O Hf O Hf O O O O O O Hf Hf O O Hf O O O O O Hf O Hf O O O Hf O Hf O O O Hf Hf O O Hf O O O O Ti O O O O O O O O O O O Ti W Ti Ti O O O O O Ti Ti O W O", "tags": "01111010111010101101110001110011001101001000010100111111110111100010000121221121212121122221121111212221221111211112212212112222221221121211212111111111111111111111111111", "positions_angstrom": [[6.169, 8.598, 8.756], [7.134, 0.482, 11.786], [10.125, 3.174, 9.922], [8.716, 0.631, 11.733], [7.161, 5.36, 17.657], [3.147, 6.063, 6.997], [3.484, 5.306, 11.29], [7.966, 6.501, 6.254], [5.354, 8.4, 10.144], [8.824, 8.389, 12.337], [5.099, 2.363, 17.44], [3.481, 0.656, 8.417], [1.355, 6.837, 17.386], [1.668, 5.991, 7.687], [7.206, 8.37, 12.304], [1.436, 3.488, 6.388], [3.131, 8.917, 13.776], [3.663, -0.051, 13.971], [7.749, 8.847, 8.948], [3.079, 3.607, 13.408], [5.029, 1.164, 10.453], [2.244, 7.486, 11.657], [9.06, 3.06, 6.734], [9.16, 4.525, 7.378], [2.323, 1.757, 8.605], [1.104, 3.459, 10.562], [6.23, 3.65, 13.677], [2.167, 6.158, 10.706], [2.502, 4.258, 5.375], [5.231, 5.897, 5.597], [8.399, 7.518, 9.708], [9.237, 1.941, 12.45], [0.892, 1.212, 9.126], [1.892, 6.64, 9.167], [6.116, 7.65, 11.362], [1.938, 2.457, 13.361], [6.396, 6.218, 6.741], [3.348, 7.626, 12.864], [6.425, 4.864, 7.678], [9.197, 1.808, 7.767], [8.092, 4.726, 16.542], [5.918, 7.503, 7.597], [6.14, 3.351, 7.101], [2.119, 2.193, 7.052], [5.834, 2.175, 8.171], [2.446, 3.011, 9.676], [3.899, 4.96, 6.024], [4.87, 7.413, 12.354], [10.445, 3.09, 5.793], [4.702, 3.563, 6.352], [3.184, 6.22, 13.767], [4.882, 0.028, 12.916], [1.023, 5.041, 10.91], [1.203, 2.634, 11.943], [5.332, 4.91, 13.213], [5.66, 1.054, 11.943], [5.701, 2.463, 12.709], [9.048, 0.694, 10.154], [7.493, 2.953, 6.219], [3.505, 7.534, 16.566], [7.122, 6.696, 10.416], [9.404, 7.872, 10.904], [2.538, 0.978, 13.447], [9.209, 6.753, 8.585], [0.376, 6.528, 6.767], [5.028, 0.92, 8.835], [9.4, 9.876, 12.477], [9.854, 1.72, 9.25], [5.696, 10.062, 8.335], [9.309, 6.097, 7.137], [1.32, 4.409, 7.748], [3.778, 4.94, 12.865], [7.401, 9.616, 22.834], [7.727, 6.702, 18.41], [2.147, 1.881, 24.6], [5.652, 3.252, 23.124], [5.982, 6.39, 20.222], [3.22, 4.664, 16.2], [3.903, 5.836, 24.227], [2.222, 9.35, 21.066], [2.151, 3.251, 23.127], [5.617, 7.802, 18.653], [9.15, 8.502, 23.127], [3.886, 4.138, 18.948], [5.654, 4.69, 24.651], [7.246, -0.197, 20.601], [0.347, 4.888, 20.697], [7.4, 7.09, 22.643], [0.403, 5.837, 24.227], [0.398, 7.089, 22.643], [9.151, 7.132, 24.6], [5.576, 8.883, 21.003], [9.956, 7.386, 17.939], [5.653, 9.941, 24.65], [0.373, 3.066, 16.519], [3.593, 1.339, 19.308], [5.604, 5.798, 17.332], [9.459, 3.296, 20.928], [2.148, 7.131, 24.602], [9.177, 5.569, 21.69], [2.15, 8.501, 23.128], [7.403, 5.837, 24.226], [3.896, 7.089, 22.644], [7.406, 1.586, 19.386], [0.401, 0.588, 24.225], [0.401, 9.615, 22.837], [9.432, 1.992, 19.558], [2.147, 5.706, 20.864], [9.318, 2.264, 17.566], [10.233, 4.918, 13.474], [0.397, 1.839, 22.641], [0.497, 4.984, 15.926], [6.995, 9.295, 18.953], [7.429, 2.689, 16.687], [8.064, 6.634, 20.635], [9.151, 9.94, 24.65], [3.894, 1.839, 22.641], [5.528, 2.486, 19.547], [0.403, 4.366, 22.838], [2.152, 9.94, 24.651], [1.994, 3.168, 20.961], [5.648, 1.882, 24.596], [2.095, 2.06, 17.181], [4.082, 5.491, 20.638], [2.154, 4.689, 24.652], [3.902, 0.588, 24.225], [9.148, 1.882, 24.596], [3.901, 4.366, 22.837], [5.649, 7.132, 24.599], [9.151, 3.253, 23.125], [9.174, 9.213, 17.515], [7.402, 0.589, 24.223], [3.9, 9.615, 22.837], [9.178, 0.384, 20.75], [0.822, 0.997, 19.603], [5.65, 8.503, 23.126], [4.024, -0.359, 20.607], [7.397, 1.841, 22.64], [5.562, 0.908, 20.848], [0.324, 9.707, 20.553], [9.152, 4.691, 24.65], [9.012, 8.436, 20.938], [7.402, 4.368, 22.835], [4.2, 9.437, 18.664], [2.008, 2.471, 19.349], [2.175, 9.844, 17.279], [6.809, 3.924, 18.437], [9.233, 6.974, 16.072], [5.387, 3.778, 21.001], [0.853, 2.643, 14.541], [9.329, 7.371, 13.461], [7.076, 0.69, 16.636], [0.782, 8.513, 19.048], [1.168, 7.24, 14.713], [6.074, 3.343, 15.262], [3.703, 7.083, 19.221], [2.433, 6.304, 15.912], [7.611, 9.476, 16.564], [2.562, 8.171, 18.126], [4.585, 4.158, 17.239], [3.992, 0.319, 15.517], [9.852, 6.102, 19.415], [6.219, 8.337, 16.722], [8.985, 2.659, 15.28], [7.748, 4.036, 13.327], [9.356, 3.261, 13.634], [3.351, 0.638, 17.232], [8.06, 9.33, 14.927], [10.178, 6.296, 14.692], [0.636, 3.62, 18.754]]}, "run_times": ["melt and quench of 2 cells with the learned potential PET-MAD, 64 runs (170 atoms): 3,708 to 6,446 s each on 4 vCPUs (AMD EPYC).", "r²SCAN relaxation, 128 runs (170 atoms): 111 to 1,023 s each on 16 vCPUs (AMD EPYC, Intel Xeon).", "HSE06 single point, 4 runs (170 atoms): 633 to 946 s each on 16 vCPUs (AMD EPYC, Intel Xeon)."]}